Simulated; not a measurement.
{"formula": "Cu3Ag", "space_group": "C2/c", "property": "optical response and colour of a metal", "method": {"name": "r²SCAN", "program": "dft", "known_error": "In our tests on 21 metals, its reflectance near 633 nm missed the measured one by 4 percentage points in the median, but by 19 to 28 in copper, TiN and AuAl₂, and in an earlier test by 38 in VN."}, "notes": ["The spectrum is that of independent particles, without local fields or spin–orbit coupling. The free electrons' damping isn't calculated, but taken as 0.1 eV. The transitions between bands are smeared by 0.1 eV, and their lifetimes, which would smooth peaks and dips, are left out.", "A reflectance is a flat surface's at normal incidence, and the colour is that of its mirror reflection in daylight. They and ε are means over polarisations. The film is free-standing and has that mean ε, and the sunlight is AM1.5G. The sphere is far smaller than the wavelength, and a value for a range is a mean over photon energy.", "r²SCAN puts the filled d bands of Cu and Ag too high, so any transitions from them begin too low, in a true metal by some tenths of an eV.", "The lowest plasmon is taken as the first energy at which ε₁ rises through zero with an ε₂ under 2, or under 5 if that zero is sharp. The strongest peak of energy loss can lie far higher. Over 8 eV ε₁ often grazes zero, so the plasmon can be many eV wide, and another zero could have counted. Its energy hasn't been tested against measurement."], "caution": "The crystal's structure or ground state is in some doubt; see the notes after the results.", "structure": {"cell": {"a": 9.139, "b": 5.283, "c": 4.598, "beta": 110.66}, "sites": [["Cu", "4e", 0, 0.1229, 0.25], ["Cu", "8f", 0.2456, 0.1184, 0.7308], ["Ag", "4e", 0, 0.6358, 0.25]], "relaxed_in": "r²SCAN", "starting_structure": "a calculated one from the Open Quantum Materials Database"}, "values": {"unscreened_plasma_energy_of_free_electrons_eV": 8.45, "least_unscreened_plasma_energy_over_polarisations_eV": 8.13, "polarisation_of_plasmon_and_onset": "none, as they are those of the mean ε", "lowest_plasmon_eV": 8.96, "interband_onset_eV": null, "reflectance_percent": {"450 nm": 56, "550 nm": 67, "633 nm": 76, "650 nm": 79}, "permittivity_at_633_nm": {"ε1": -10, "ε2": 6.2}, "interband_ε2": {"0.5 eV": 19, "0.75 eV": 4.7, "1 eV": 1.9, "1.25 eV": 0.94, "1.5 eV": 0.59, "2 eV": 5.7, "3 eV": 6.1, "5 eV": 4.9}, "plasmonic_quality_−ε1/ε2_at_633_nm": 1.7, "colour_CIELAB": {"L*": 86, "a*": 2, "b*": 10, "C*": 10}, "sunlight_absorbed_by_an_opaque_piece_percent": 18, "daylight_through_a_10_nm_film_percent": 44, "width_of_hyperbolic_range_eV": 0.0, "absorption_of_a_small_sphere_in_water_um2_per_um3": {"400 to 700 nm": 31, "700 to 1350 nm": 0.82}, "mean_interband_ε2_from_800_to_2500_nm": 3.6}, "ground_state": {"method": "r²SCAN", "program": "dft", "energy_above_hull_meV_per_atom": 105, "magnetic_order": "none"}, "notes_on_the_results": {"notes": ["The free electrons' plasma energy is 8.45 eV (8.8 nearly perpendicular to the ab plane, 8.4 along b and 8.1 at 3° from a). With the transitions between bands, the lowest plasmon lies at 8.96 eV, where the mean ε₁ rises through zero and ε₂, with the free electrons' part, is 2.0.", "Up to 8 eV, the mean ε₂ of the transitions between bands has a local peak of 7.0 at 4.3 eV. It is already over 1 at 0.3 eV, the lowest energy that is looked at, so no onset is given. But it falls under 1 higher up. Counting only energies below 5 eV, it stays there longest from 1.23 eV, and that stretch ends at 1.67 eV. A clear window, in which it stays under 1 just above the plasmon, is looked for only where the plasmon lies under 5 eV.", "The absorption of a small sphere of it in water has no strong, clear peak between 0.5 and 5 eV, but rises to 104 μm² per μm³ by 5 eV. The sphere's plasmon needs ε₁ near −3.5 and a small ε₂.", "The remaining notes are on the crystal's structure and ground state.", "Another structure of this formula, one from OQMD in space group P4/nmm, lies 47 meV per atom below the crystal."]}, "run_times": {"this_property": ["r²SCAN single point with independent-particle optics (8 atoms, 640 k-points, 112 bands, k·p interpolation between the k-points): 7.1 min on 4 vCPUs (Intel Xeon)."]}}